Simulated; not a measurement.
{"formula": "AgMg2AlSe4", "space_group": "I-42m", "property": "core-level binding energy in X-ray photoemission", "of": {"line": "Mg 2p3/2"}, "method": {"name": "HSE06 without the valence electrons' spin–orbit coupling, with a core electron taken out of one atom in a supercell of 64 atoms, and the valence electrons relaxed (ΔSCF)", "program": "dft", "known_error": "In our tests without moments, this calculation in HSE06 missed 25 measured lines of B to Ti by 0.45 eV on average, mostly on the low side."}, "notes": ["The hole leaves the supercell charged. The DFT code adds 0.35 eV for its periodic images, with the electrons' permittivity of 4.9 to 5.1 that it gives in r²SCAN.", "Counted from the valence band's top, an energy tells as much of that top as of the atom's charge, and a spectrum that is counted from the Fermi level would lie higher.", "The energies are the calculation's own, with no measured line to set their scale. In the supercell, the DFT code's search for a lower state of the electrons was off. Satellites, vibrations and surfaces are left out.", "The remaining notes are on the crystal's structure and ground state.", "r²SCAN+rVV10 puts Cu's and Ag's filled d levels too high, so such a compound's gap is typically 0.6 to 1.1 eV too narrow, and can close."], "values": {"binding_energy_from_the_valence_band_top_eV": 49.22, "counted_from": "the valence band's top"}, "structure": {"cell": {"a": 5.972, "c": 11.287}, "sites": [["Ag", "2a", 0, 0, 0], ["Mg", "4d", 0, 0.5, 0.25], ["Al", "2b", 0, 0, 0.5], ["Se", "8i", 0.2305, 0.2305, 0.3775]], "relaxed_in": "r²SCAN+rVV10", "starting_structure": "a calculated one from the Alexandria database"}, "ground_state": {"method": "r²SCAN+rVV10", "program": "dft", "energy_above_hull_meV_per_atom": 10, "magnetic_order": "none"}, "notes_on_the_results": {"notes": ["The same calculation in plain r²SCAN gives 51.03 eV. Part of that difference is the core's own, and alike in all of the element's crystals."]}, "run_times": {"this_property": ["HSE06 single point (8 atoms, 32 k-points): 18 s on 16 vCPUs (AMD EPYC).", "r²SCAN DFPT permittivity and Born charges with their ground state (8 atoms, 5×5×5 k-mesh, further k-points of its own for the field's response): 19 s on 16 vCPUs (AMD EPYC).", "pydefect, image-charge correction: 2 s on 4 vCPUs (AMD EPYC).", "HSE06 ΔSCF core-level binding energy from a ground state and a spin-polarised core-hole run (64 atoms, 4 k-points): 26 min on 32 vCPUs (AMD EPYC).", "r²SCAN+rVV10 single point (8 atoms, 32 k-points): 6 s on 4 vCPUs (AMD EPYC).", "r²SCAN single point (8 atoms, 32 k-points): 6 s on 4 vCPUs (AMD EPYC).", "r²SCAN ΔSCF core-level binding energy from a ground state and a spin-polarised core-hole run (64 atoms, 4 k-points): 98 s on 16 vCPUs (AMD EPYC).", "Together these used 15 vCPU-hours."]}}